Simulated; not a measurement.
{"formula": "MgTe", "space_group": "P4_2/mnm", "property": "surface energy and band edges", "of": {"face": "(0 0 1)", "termination": "MgTe, with MgTe at 2.32 Å beneath it as cut"}, "method": {"name": "r²SCAN+rVV10 on a slab, with HSE06 for the band edges that are marked so", "program": "dft", "known_error": "In our tests on ten faces, ionisation energies were on average 0.4 eV off in HSE06 and 0.8 in r²SCAN, and up to 1.1 and 1.7 too low (MgO), and seven faces' affinities 0.3 and 0.4 eV off on average, and up to 0.9 and 1.2; the surface energy is untested."}, "notes": ["The cut breaks 6.7 Mg–Te (2.77 Å) bonds per nm², for the two new faces together.", "The slab is bare and stoichiometric. A learned potential (PET-OMat) chose its cut and starting positions, from which r²SCAN+rVV10 relaxed it, with its middle held. A reconstruction may have been missed.", "The remaining notes are on the crystal's structure and ground state.", "The gap in r²SCAN+rVV10 is typically 20 to 30% too narrow, by our tests.", "With spin–orbit coupling a gap in r²SCAN+rVV10 is usually too narrow, so it needn't be nearer the real one than the gap without."], "caution": "The crystal's structure or ground state is in some doubt; see the notes after the results.", "structure": {"cell": {"a": 7.739, "c": 4.643}, "sites": [["Mg", "4f", 0.1694, 0.1694, 0], ["Te", "4g", 0.1925, 0.8075, 0]], "relaxed_in": "r²SCAN+rVV10", "starting_structure": "a calculated one from the Alexandria database", "slab": {"atoms": 40, "thickness_A": 23.2, "surface_cell": {"a": 7.74, "b": 7.74, "gamma": 90.0}}}, "values": {"surface_energy_J_per_m2": 0.47, "ionisation_energy_eV": 5.83, "electron_affinity_eV": 2.77, "ionisation_energy_hse06_eV": 6.08, "electron_affinity_hse06_eV": 2.76, "gap_at_face_eV": 3.06, "tensile_surface_stress_averaged_over_directions_N_per_m": 0.1, "outer_atoms_move_out_from_slab_middle_A": {"Mg": -0.41, "Te": 0.18}}, "ground_state": {"method": "r²SCAN+rVV10", "program": "dft", "energy_above_hull_meV_per_atom": 38, "magnetic_order": "none"}, "notes_on_the_results": {"notes": ["The values leave out spin–orbit coupling, which takes the crystal's gap from 3.06 to 2.87 eV, and can move both band edges.", "The remaining notes are on the crystal's structure and ground state.", "The crystal lies 38 meV per atom above another structure of this formula, a measured one (COD 1538744) in space group P6_3mc."]}, "run_times": {"this_property": ["The learned potential PET-OMat, first guess at the structure, which DFT may not use (8 atoms): 9 s on 4 vCPUs (Intel Xeon).", "The learned potential PET-OMat, screening and relaxations of candidate slabs, 3 runs (at most 128 atoms): from 40 s (1 face) to 6.4 min (13 faces) on 16 vCPUs (AMD EPYC), summing to 8.6 min.", "r²SCAN+rVV10 relaxation in a fixed cell, 6 runs (cell with vacuum): from 12 s (24 atoms, 9 k-points, 4 steps) to 73 s (32 atoms, 8 k-points, 9 steps) on 16 vCPUs (Intel Xeon), summing to 3.1 min.", "r²SCAN+rVV10 single point, 8 runs: from 7 s (8 atoms, 54 k-points) to 42 s (24 atoms, 6 k-points, cell with vacuum) on 4 vCPUs (Intel Xeon), summing to 2.7 min.", "r²SCAN+rVV10 single point, 4 runs (cell with vacuum): from 7 s (24 atoms, 15 k-points) to 27 s (32 atoms, 10 k-points) on 16 vCPUs (Intel Xeon), summing to 77 s.", "r²SCAN+rVV10 single point with band energies, 3 runs (cell with vacuum): from 30 s (24 atoms, 15 k-points, bands at 22 k-points) to 55 s (32 atoms, 10 k-points, bands at 18 k-points) on 16 vCPUs (Intel Xeon), summing to 2.0 min.", "r²SCAN+rVV10 single point with band energies, 2 runs (8 atoms, bands at 1 k-point): 6 s (16 k-points) and 6 s (45 k-points) on 4 vCPUs (Intel Xeon).", "HSE06 single point with band energies (8 atoms, 16 k-points, bands at 2 k-points): 11 s on 16 vCPUs (AMD EPYC).", "HSE06 single point, 3 runs (cell with vacuum): from 14 s (16 atoms, 6 k-points) to 59 s (24 atoms, 4 k-points) on 16 vCPUs, summing to 2.1 min.", "Together these used 4.8 vCPU-hours.", "These runs were for 3 cuts of its faces together."]}}